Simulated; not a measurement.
{"formula": "CsPbI3", "space_group": "Pnma", "property": "relaxed structure and formation energy", "method": {"name": "r²SCAN+rVV10", "program": "dft", "known_error": "On compounds with a large volume per atom in our tests, it missed measured formation enthalpies by 0.06 eV per atom and volumes by 1.7% on average. Its competing phases and elements may have used any of our builds. Put on one zero, their energies agreed within 0.13 meV per atom in nine of ten, but about one magnetic run in fifty ended in another state."}, "notes": ["A learned potential took the relaxation's first steps, and DFT finished it. No distortion of lower symmetry was looked for, except any that an order of spins or orbitals brings, so the crystal may be unstable against one.", "The values with spin–orbit coupling rest on a further run, with no atom moved. All the others leave it out. In our tests on four compounds of Pb, formation energies lay 0.12 eV per atom below measured enthalpies on average without the coupling, and 0.03 below with it.", "The hull is built from a list of measured and predicted phases of these elements, in the same method. Most of those were relaxed by a learned potential and then loosely by DFT, which in a few left the potential's cell as it was.", "Without spin–orbit coupling, which lowers free atoms of Tl, Pb, Bi and Po, the cohesive energy is too high.", "A label such as I1 counts that element's sites, in the structure's order.", "The formation energy is relative to bcc Cs, fcc Pb and solid I₂.", "Without spin–orbit coupling, the gap in r²SCAN+rVV10 of a halide of Tl or Pb is typically about 10% too narrow.", "With spin–orbit coupling a gap in r²SCAN+rVV10 is usually too narrow, so it needn't be nearer the real one than the gap without."], "caution": "Some of these results are doubtful; see the notes after them.", "values": {"formation_energy_eV_per_atom": -1.196, "energy_above_hull_meV_per_atom": 0, "cohesive_energy_eV_per_atom": 2.84, "band_gap_eV": 2.82, "gap_is_direct": false, "least_direct_gap_eV": 2.87, "density_g_per_cm3": 5.39, "volume_Å3_per_atom": 44.4, "magnetic_order": "none", "formation_energy_with_spin_orbit_eV_per_atom": -1.139, "band_gap_with_spin_orbit_eV": 2.14, "least_direct_gap_with_spin_orbit_eV": 2.17, "dimensions_of_bonding": 3, "is_polar": false, "nearest_neighbours_Å": {"Pb–I": 3.08, "Cs–I": 3.87}, "neighbours": {"Cs": "9 I at 3.87 to 4.13 Å", "Pb": "6 I at 3.08 to 3.38 Å [PbI₆ octahedron, angles 85 to 96°]", "I1": "1 Pb at 3.08 Å and 4 Cs (2 at 3.87 and 2 at 3.88 Å)", "I2": "2 Pb at 3.23 Å (96° apart) and 3 Cs (2 at 3.93 and 1 at 4.01 Å)", "I3": "3 Pb (2 at 3.27 and 1 at 3.38 Å) and 2 Cs at 3.99 and 4.13 Å"}, "lowest_mixture_of_other_formulas": [{"formula": "CsPb2I5", "space_group": "I4/mcm", "share_of_atoms": 0.686, "formation_energy_eV_per_atom": -1.014, "structure_is_from": "the Materials Project"}, {"formula": "Cs4PbI6", "space_group": "R-3c", "share_of_atoms": 0.314, "formation_energy_eV_per_atom": -1.522, "structure_is_from": "the Materials Project"}], "energy_above_that_mixture_meV_per_atom": -22}, "measured": ["Measured at 295 K: a = 10.450 Å, b = 4.796 Å and c = 17.760 Å (Straus et al., Journal of the American Chemical Society, 2019; COD 4127358). The relaxed volume is 0.2% smaller. In the measured cell, the relaxed fractional coordinates put every atom within 0.03 Å of its measured place.", "The measured enthalpy of formation is −1.117 eV per atom, at 298 K, by solution calorimetry, taken here to be of the form with space group Pnma (quoted by van Hattem et al., Journal of Physical Chemistry C, 2023).", "The measured bulk modulus is 14 ± 3 GPa, at room temperature, by high-pressure x-ray diffraction (Yuan et al., Phase Transitions, 2017).", "The measured heat capacity is 25.72 ± 0.78 J/(K·mol of atoms), at 298 K, by relaxation calorimetry (van Hattem et al., The Journal of Physical Chemistry C, 2023).", "The measured standard entropy is 59 ± 1.8 J/(K·mol of atoms), at 298 K, by relaxation calorimetry (van Hattem et al., The Journal of Physical Chemistry C, 2023).", "The measured linear thermal expansion is 39.3 × 10⁻⁶/K, from 298 to 609 K, by synchrotron powder diffraction (quoted by van Hattem et al., The Journal of Physical Chemistry C, 2023). Expansion usually quickens as a crystal warms, so a value that takes in higher temperatures tends to lie above the one at 300 K.", "The measured isotropic chemical shift of its Cs atoms is 247 ppm, relative to aqueous CsCl, by magic-angle-spinning NMR, on a powder (Karmakar et al., Chemical Communications, 2019).", "A measured enthalpy of formation is usually for about 298 K, and from the elements in their standard states. It includes zero-point motion and the heat that the compound and its elements take up from 0 K, which a calculated formation energy leaves out.", "A measured gap includes the effects of vibrations and of spin–orbit coupling, which usually narrow it, and an optical one is lower again by the exciton's binding. Where the gap is indirect, a value that isn't said to be direct or indirect may be the lowest direct gap.", "Measured: formation enthalpy -538.9 kJ/mol (solution calorimetry in DMSO).", "Measured: volume 47.46 Å³/atom (295 K, diffraction).", "Measured: volume 44.39 Å³/atom (293 K, diffraction)."], "structure": {"cell": {"a": 10.448, "b": 4.789, "c": 17.746}, "sites": [["Cs", "4c", 0.0836, 0.25, 0.1715], ["Pb", "4c", 0.3396, 0.25, 0.9391], ["I", "4c", 0.1999, 0.25, 0.7862], ["I", "4c", 0.3385, 0.25, 0.5022], ["I", "4c", 0.4669, 0.25, 0.1142]], "relaxed_in": "r²SCAN+rVV10", "before_relaxation": {"source": "a measured one from the Crystallography Open Database", "space_group": "Pnma", "cell": {"a": 10.45, "b": 4.796, "c": 17.76}, "sites": [["Cs", "4c", 0.0843, 0.25, 0.1709], ["Pb", "4c", 0.3397, 0.25, 0.938], ["I", "4c", 0.2009, 0.25, 0.7872], ["I", "4c", 0.3367, 0.25, 0.5016], ["I", "4c", 0.4681, 0.25, 0.1145]]}}, "notes_on_the_results": {"notes": ["Through its 6 I, Pb shares edges with 4 Pb. That count leaves out Cs.", "Another structure of this formula, a measured one (COD 4127359) in space group Pnma too but with its atoms arranged differently, lies 26 meV per atom above the crystal.", "The relaxed crystal is itself among the listed phases, one from the Materials Project, and the Materials Project or the COD lists a sample in its space group.", "No moments survive from a start with parallel spins.", "The band gap is indirect, from a point near k = (0, 0.17, 0) to the zone-boundary point k = (0.5, 0, 0.5). The least direct gap lies at a point near k = (0.39, 0, 0). Here k is in the reciprocal axes of the conventional cell.", "Its band edges weren't searched for again with spin–orbit coupling, so its gap with that may be too wide."]}, "run_times": {"relaxation_and_ground_state": ["r²SCAN+rVV10 single point, 2 runs (20 atoms): 18 s (8 k-points) and 51 s (12 k-points, spin-polarised) on 4 vCPUs (AMD EPYC).", "r²SCAN+rVV10 relaxation, 2 runs (20 atoms): 21 s (48 k-points, 2 steps) and 42 s (12 k-points, 6 steps) on 16 vCPUs (Intel Xeon).", "r²SCAN+rVV10 single point with band energies, 3 runs (20 atoms, 12 k-points): from 19 s (bands at 14 k-points) to 24 s (bands at 24 k-points) on 16 vCPUs, summing to 65 s.", "r²SCAN+rVV10+SOC single point with band energies (20 atoms, 8 k-points, bands at 14 k-points): 80 s on 16 vCPUs (Intel Xeon).", "Together these used 60 vCPU-minutes."]}}